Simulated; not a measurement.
{"formula": "CaSb2F12", "space_group": "C2", "property": "relaxed structure and formation energy", "method": {"name": "r²SCAN+rVV10", "program": "dft", "known_error": "On layered crystals in our tests, it missed measured formation enthalpies by 0.08 eV per atom and volumes by 1.9% on average; but in 131 F-rich crystals, r²SCAN+rVV10, mostly without a U, made every volume smaller than the measured one, by 6% on average. Its competing phases and elements may have used one too. Put on one zero, their energies agreed within 0.13 meV per atom in nine of ten, but about one magnetic run in fifty ended in another state."}, "notes": ["A learned potential took the relaxation's first steps, and DFT finished it. No distortion of lower symmetry was looked for, except any that an order of spins or orbitals brings, so the crystal may be unstable against one.", "The values with spin–orbit coupling rest on a further run, with no atom moved. All the others leave it out.", "The hull is built from a list of measured and predicted phases of these elements, in the same method. Most of those were relaxed by a learned potential and then loosely by DFT, which in a few left the potential's cell as it was.", "A label such as F1 counts that element's sites, in the structure's order.", "The formation energy is relative to fcc Ca, rhombohedral Sb and F₂ molecules.", "The gap of a halide in r²SCAN+rVV10 is typically 25 to 35% too narrow, by our tests."], "caution": "Some of these results are doubtful; see the notes after them.", "values": {"formation_energy_eV_per_atom": -2.874, "energy_above_hull_meV_per_atom": 7, "cohesive_energy_eV_per_atom": 4.1, "band_gap_eV": 5.71, "gap_is_direct": false, "least_direct_gap_eV": 5.8, "density_g_per_cm3": 4.03, "volume_Å3_per_atom": 14.04, "magnetic_order": "none", "formation_energy_with_spin_orbit_eV_per_atom": -2.869, "band_gap_with_spin_orbit_eV": 5.72, "least_direct_gap_with_spin_orbit_eV": 5.79, "dimensions_of_bonding": 2, "is_polar": true, "nearest_neighbours_Å": {"Sb–F": 1.85, "Ca–F": 2.26}, "neighbours": {"Ca": "6 F at 2.26 Å [CaF₆ octahedron, angles 86 to 99°]", "Sb": "6 F (2 at 1.85, 1 at 1.86 and 3 at 1.95 Å) [SbF₆ octahedron, angles 82 to 98°]", "F1, F2 and F3": "1 Sb at 1.95 Å and 1 Ca at 2.26 Å", "F4, F5 and F6": "1 Sb at 1.85 to 1.86 Å"}, "shortest_distances_of_other_pairs_Å": {"Ca–Sb": 3.92}, "lowest_mixture_of_other_formulas": [{"formula": "SbF5", "space_group": "I4/m", "share_of_atoms": 0.8, "formation_energy_eV_per_atom": -2.438, "structure_is_by_analogy": true}, {"formula": "CaF2", "space_group": "Fm-3m", "share_of_atoms": 0.2, "formation_energy_eV_per_atom": -4.289, "structure_is_from": "the Materials Project"}], "energy_above_that_mixture_meV_per_atom": -66}, "structure": {"cell": {"a": 5.096, "b": 8.771, "c": 9.594, "beta": 100.69}, "sites": [["Ca", "2a", 0, 0, 0], ["Sb", "4c", 0.0962, 0.6661, 0.2765], ["F", "4c", 0.0956, 0.5188, 0.8573], ["F", "4c", 0.0995, 0.8121, 0.8574], ["F", "4c", 0.1589, 0.1678, 0.8576], ["F", "4c", 0.1881, 0.6643, 0.6269], ["F", "4c", 0.21, 0.0076, 0.6267], ["F", "4c", 0.2154, 0.3262, 0.6263]], "relaxed_in": "r²SCAN+rVV10", "before_relaxation": {"source": "a guess, made by putting other elements into another crystal's structure, and relaxing or resizing it with learned potentials", "space_group": "P1", "cell": {"a": 5.251, "b": 5.315, "c": 9.597, "alpha": 93.92, "beta": 98.46, "gamma": 119.49}, "sites": [["Ca", "1a", 0, 0, 0], ["Sb", "1a", 0.2066, 0.5665, 0.727], ["Sb", "1a", 0.4486, 0.7521, 0.2682], ["F", "1a", 0.1051, 0.7118, 0.1354], ["F", "1a", 0.1807, 0.236, 0.6311], ["F", "1a", 0.1887, 0.4703, 0.3633], ["F", "1a", 0.2475, 0.8893, 0.8577], ["F", "1a", 0.3921, 0.4278, 0.1323], ["F", "1a", 0.4632, 0.842, 0.6285], ["F", "1a", 0.4812, 0.0839, 0.366], ["F", "1a", 0.5588, 0.6316, 0.8621], ["F", "1a", 0.6746, 0.991, 0.1353], ["F", "1a", 0.8035, 0.7952, 0.3678], ["F", "1a", 0.8486, 0.5156, 0.6275], ["F", "1a", 0.9882, 0.3274, 0.8617]]}}, "notes_on_the_results": {"notes": ["The crystal's relaxation began in space group P1 with 15 atoms in the primitive cell, and ended within 0.03 Å of the higher symmetry of space group C2.", "Through its 6 F, Ca shares corners with 6 Sb. Through its 6 F, Sb shares corners with 3 Ca.", "The strongest bonds, judged by their lengths, form layers, and the shortest contact between those is F–F at 2.81 Å.", "The crystal lies 7 meV per atom above another structure of this formula, one built by analogy with a form of MnSb₂F₁₂, in space group P-1. That structure has a formation energy of −2.882 eV per atom and 14.2 Å³ per atom, and is listed with 15 atoms in its primitive cell. On its own mesh of k-points, that structure's gap is 5.9 eV in r²SCAN+rVV10.", "No moments survive from a start with parallel spins.", "The band gap is indirect, from the zone-boundary point k = (0, 1, 0) to Γ. The least direct gap lies at Γ. Here k is in the reciprocal axes of the conventional cell."]}, "run_times": {"relaxation_and_ground_state": ["The learned potential PET-MAD, first guess at the structure, which DFT may not use (15 atoms): 19 s on 4 vCPUs (AMD EPYC).", "r²SCAN+rVV10 single point (15 atoms, 60 k-points, spin-polarised): 14 s on 16 vCPUs (AMD EPYC).", "r²SCAN+rVV10 single point (15 atoms, 32 k-points): 14 s on 4 vCPUs (AMD EPYC).", "r²SCAN+rVV10 relaxation, 3 runs (15 atoms): from 14 s (60 k-points, 4 steps) to 23 s (224 k-points, 2 steps) on 16 vCPUs (AMD EPYC), summing to 53 s.", "r²SCAN+rVV10 single point with band energies, 2 runs (15 atoms, 60 k-points): 10 s (bands at 30 k-points) and 21 s (bands at 133 k-points) on 16 vCPUs (AMD EPYC).", "r²SCAN+rVV10+SOC single point with band energies (15 atoms, 32 k-points, bands at 13 k-points): 20 s on 16 vCPUs (AMD EPYC).", "Together these used 34 vCPU-minutes."]}}